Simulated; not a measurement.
{"step": "Ru(PF3)* → Ru* + PF3*", "face": "Ru(0001)", "about": "Part of a network of reactions for the thermal atomic layer deposition of Ru on itself. The slab was cut from the crystal at rev-vdW-DF2's lattice (a = 2.711, c = 4.276 Å), and is 6.4 Å thick, with its lowest 50% of atoms held. In rev-vdW-DF2's tests of this slab with Cl, CO and an adatom, a finer k-mesh than the energies' moved an energy of adsorption by up to 0.01 eV (0.5%), a wider cell (where the site was the same) by 0.01 eV (0.6%), and more held layers by 0.07 eV (3.3%), where the percentages are of those energies' mean size.", "method": "Plane-wave PAW DFT in our DFT code. rev-vdW-DF2 made the structures and vibrations, from starts that learned potentials proposed, and r²SCAN+rVV10, optB88-vdW and RPBE are single points on those structures. optB88-vdW is close kin to rev-vdW-DF2, so their agreement shows little, and RPBE has no dispersion, so it binds large fragments too weakly. A star marks what is adsorbed. Each fragment is alone in its cell on a clean face, where a film that grows is crowded and rough. Energies are electronic, with no zero-point energy unless they say so. The slab is Ru64, with its lowest 32 atoms held, in a cell of 1.02 nm² by 22.5 Å, with a dipole correction. Its k-mesh is 2×2 shifted for structures and 3×3 shifted for energies, which are extrapolated from a Gaussian smearing of 0.2 eV. Each energy had a search for lower electronic states. rev-vdW-DF2's also tested for a magnet, and the other methods have spin only where it found one. Wavenumbers are with the slab held still, so by the reduced mass the stretch of a bond to one of its atoms is too low, by up to about half where that atom is much the lighter. Reactants and products are each at their lowest found, and apart, from runs that aren't among those timed here. Atoms count as bonded within 1.22 times the sum of their covalent radii plus 0.1 Å, and hollows of different stacking aren't told apart.", "search": "The learned potential PET-MAD began 18 scans and 40 guesses with the bonds half made, and refined the lowest, which it also tried at 24 other places. Another learned potential climbed from 32 copies of the lowest tops. DFT tried 3 of the lowest paths, and a lower one may exist. Moves between sites and conformers are taken to be faster than the step. One calculator jumped between all these structures, which is the likely cause of any warning on its trajectory's energy.", "known_errors": ["Against 15 barriers of small molecules on Ru, Rh, Ir and NiAl, derived from measurements (three are those of functionals that match molecular beams, one of them RPBE), the mean absolute error was 0.41 eV (46% of the mean size) in rev-vdW-DF2, 0.50 (55%) in r²SCAN+rVV10, 0.35 (39%) in optB88-vdW and 0.16 (18%) in RPBE. On average rev-vdW-DF2 put the 7 from the gas 0.56 eV (77%) too low, the 5 splittings on the surface 0.29 eV (31%) too low and the 3 recombinations 0.28 eV (22%) too high. In rev-vdW-DF2, 29 differences between them of over 0.2 eV (0.87 on average) were 58% off, and 86% had the right sign. So rev-vdW-DF2 missed our pass mark (0.2 eV and 25%, with differences under 50% off and 85% right in sign). RPBE met it. Trends between faces are barely tested. No measured case had a halogen, a precursor or a large ligand, or was on Mo or a silicide.", "In all 26 whole reactions that were checked against tabulated enthalpies (of metal halides, carbonyls and RuO₄), all four methods put the way from the gaseous precursor to the film too far uphill, by a mean 1.6 to 1.9 eV a molecule (47% to 57% of the mean size). Their spread doesn't show this error, and how it's shared among the steps is unknown.", "A random 162 steps were searched again on PET-MAD alone, about three times as hard and from another seed. In rev-vdW-DF2 its top was over 0.1 eV lower (about 14% of a typical barrier) in 24, and that much higher in 11. Only 10 of the lower ones were converged saddles that lead to the products, and those were at most 0.5 eV lower.", "As a test of the program alone, VASP made r²SCAN+rVV10 single points on the same structures for 1099 steps of smaller fragments without spin. Its barriers differed from our DFT code's by a mean 0.004 eV (0.6% of their mean size), and by at most 0.03."], "outcome": "The top is a saddle that was converged on DFT's forces, with a negative curvature along its mode. DFT relaxations from its two sides gave the structures before and after it. Those could stop at 0.05 eV/Å, so either may be a shelf and no true minimum. The Ru–F distance is already 2.56 Å in the minimum before this saddle, as such a bond is stretched in the reactant too.", "top_above_the_reactants_eV": {"rev-vdW-DF2": 0.44, "r²SCAN+rVV10": 0.52, "optB88-vdW": 0.46, "RPBE": 0.47, "range": "0.08 eV, 17% of their mean size (0.08 eV without RPBE)"}, "reaction_energy_eV": {"rev-vdW-DF2": -0.04, "r²SCAN+rVV10": 0.0, "optB88-vdW": -0.04, "RPBE": -0.13, "range": "0.13 eV, of values near zero (0.04 eV without RPBE)", "signs": "too near zero to tell"}, "rates": {"about": "By transition-state theory, at kT/h over the highest in free energy of the top and the two sides, with no tunnelling, diffusion or count of equivalent paths. Where two fragments meet, a constant is per site, and is to be multiplied by both coverages. The adsorbate's atoms vibrate harmonically on a rigid slab, with imaginary modes and those under 50 cm⁻¹ raised to that, which understates the entropy of what is loosely bound.", "°C": [200, 300, 400], "forward": {"rev-vdW-DF2_zero_point_change_to_the_top_eV": -0.02, "rev-vdW-DF2_prefactor_over_the_top_at_300_°C_per_s": "4.3e+12", "log10_rate_constant_per_s": {"rev-vdW-DF2": [8.1, 8.9, 9.5], "r²SCAN+rVV10": [7.3, 8.3, 8.9], "optB88-vdW": [7.9, 8.8, 9.4], "RPBE": [7.9, 8.7, 9.3], "range": [0.8, 0.6, 0.6], "range_without_RPBE": [0.8, 0.6, 0.6]}}, "backward": {"rev-vdW-DF2_zero_point_change_to_the_top_eV": -0.03, "rev-vdW-DF2_prefactor_over_the_top_at_300_°C_per_s": "3.6e+12", "log10_rate_constant_per_s": {"rev-vdW-DF2": [7.7, 8.6, 9.2], "r²SCAN+rVV10": [7.3, 8.2, 8.9], "optB88-vdW": [7.5, 8.4, 9.1], "RPBE": [6.5, 7.6, 8.3], "range": [1.2, 1.0, 0.9], "range_without_RPBE": [0.4, 0.4, 0.3]}}}, "in_rev-vdW-DF2": {"apart": {"Ru(PF3)*": "Ru to 3 Ru; P to 1 Ru", "Ru*": "Ru to 3 Ru", "PF3*": "P to 1 Ru"}, "along_the_path": {"before": {"eV_against_the_top_on_the_structures_mesh": -0.45, "parting_Ru1–F2_Å": 2.56, "bonded": "Ru to 3 Ru; P to 1 Ru"}, "top": {"eV_against_the_top_on_the_structures_mesh": 0.0, "parting_Ru1–F2_Å": 3.34, "bonded": "Ru to 3 Ru; P to 2 Ru"}, "after": {"eV_against_the_top_on_the_structures_mesh": -0.5, "parting_Ru1–F2_Å": 4.65, "bonded": "Ru to 3 Ru; P to 1 Ru"}}, "at_the_top": {"bonds_to_the_slab_Å": {"Ru1–Ru(s)": [2.36, 2.37, 2.39], "P3–Ru(s)": [2.39, 2.42]}, "own_bonds_Å": {"F2–P3": 1.63, "P3–F4": 1.61, "P3–F5": 1.61}, "bader_charge_e": -0.26, "bader_charges_e": {"Ru1": 0.01, "F2": -0.8, "P3": 2.13, "F4": -0.8, "F5": -0.79}, "work_function_eV": {"clean": 5.3, "with_it": 5.28}, "d_band_centre_of_the_bonded_atoms_when_clean_eV": -1.46, "largest_move_of_a_slab_atom_Å": 0.16, "wavenumbers_cm-1": "71i 35 44 106 111 118 154 174 212 303 353 470 672 729 739", "structure_Å": "Ru1 0.00 0.00 1.71; F2 0.38 -3.05 3.01; P3 0.55 -4.35 2.05; F4 -0.68 -5.16 2.70; F5 1.69 -4.95 3.01; Ru(s) -1.50 -0.81 0.05; Ru(s) 1.48 -0.81 0.05; Ru(s) -0.01 1.74 0.07; Ru(s) 1.36 -5.44 0.05; Ru(s) -0.02 -3.12 0.07"}}, "doubts": ["Some of these results are doubtful; see the notes after them."], "notes_on_the_results": {"doubts": ["Ru(PF3)* has a ligand that touches its Ru only by another atom than the usual P, which is 3.43 Å away.", "Ru(PF3)* is 0.45 eV higher in rev-vdW-DF2 in the lowest pose found with no bond past the usual limit."]}, "run_times": ["a search for a fragment's poses with the learned potential PET-MAD (69 atoms): 763 s on 16 vCPUs (AMD EPYC).", "a search for a step's saddles with the learned potential PET-MAD (69 atoms): 1,815 s on 16 vCPUs (AMD EPYC).", "rev-vdW-DF2 search for a saddle and its ends in our DFT code, with the learned potential PET-MAD choosing the steps, 6 runs (69 atoms): 207 to 774 s each on 16 vCPUs (AMD EPYC).", "rev-vdW-DF2 relaxation of a slab in our DFT code (64 atoms): 29 s on 16 vCPUs (AMD EPYC).", "rev-vdW-DF2 single point on a slab in our DFT code, with a search for lower electronic states, 3 runs (64 to 69 atoms): 16 to 333 s each on 16 vCPUs (AMD EPYC).", "r²SCAN+rVV10 single point on a slab in our DFT code, with a search for lower electronic states, 2 runs (64 to 69 atoms): 130 to 196 s each on 16 vCPUs (AMD EPYC).", "optB88-vdW single point on a slab in our DFT code, with a search for lower electronic states, 2 runs (64 to 69 atoms): 32 to 67 s each on 16 vCPUs (AMD EPYC).", "RPBE single point on a slab in our DFT code, with a search for lower electronic states, 2 runs (64 to 69 atoms): 24 to 52 s each on 16 vCPUs (AMD EPYC).", "searches for saddles and their ends with a learned potential, and not DFT (69 atoms): 12 s on one shared H100.", "rev-vdW-DF2 force constants of an adsorbate by finite differences in our DFT code (69 atoms): 483 s on 16 vCPUs (AMD EPYC)."]}